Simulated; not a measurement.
{"formula": "Ta2Rh3Pd3", "space_group": "Pmmm", "property": "relaxed structure and formation energy", "method": {"name": "r²SCAN", "program": "dft", "known_error": "On alloys and other crystals with few anions or none in our tests, it missed measured formation enthalpies by 0.05 eV per atom and volumes by 1.5% on average. Its competing phases and elements may have used any of our builds. Put on one zero, their energies agreed within 0.13 meV per atom in nine of ten, but about one magnetic run in fifty ended in another state."}, "notes": ["A learned potential took the relaxation's first steps, and DFT finished it. No distortion of lower symmetry was looked for, except any that an order of spins or orbitals brings, so the crystal may be unstable against one.", "The values with spin–orbit coupling rest on a further run, with no atom moved. All the others leave it out.", "The hull is built from a list of measured and predicted phases of these elements, in the same method. Most of those were relaxed by a learned potential and then loosely by DFT, which in a few left the potential's cell as it was.", "In our tests the cohesive energies of 22 transition metals missed by 0.4 eV per atom on average, and a compound carries its elements' errors in proportion.", "The states at the Fermi level are averaged over about 0.1 eV.", "A label such as Rh1 counts that element's sites, in the structure's order.", "The formation energy is relative to bcc Ta, fcc Rh and fcc Pd (ferromagnetic in r²SCAN, unlike the real metal; the moments lower that metal by about 10 meV per Pd atom).", "Our list of phases has no other structure of this formula, so none was compared."], "values": {"formation_energy_eV_per_atom": -0.543, "energy_above_hull_meV_per_atom": 23, "cohesive_energy_eV_per_atom": 6.11, "band_gap_eV": 0.0, "states_at_fermi_level_per_eV_per_atom": 0.46, "unenhanced_sommerfeld_coefficient_mJ_per_K2_per_mol_of_atoms": 1.08, "density_g_per_cm3": 13.88, "volume_Å3_per_atom": 14.8, "magnetic_order": "none", "formation_energy_with_spin_orbit_eV_per_atom": -0.544, "band_gap_with_spin_orbit_eV": 0.0, "states_at_fermi_level_with_spin_orbit_per_eV_per_atom": 0.48, "dimensions_of_bonding": 3, "is_polar": false, "nearest_neighbours_Å": {"Ta–Rh": 2.7, "Rh–Pd": 2.73, "Pd–Pd": 2.74}, "neighbours": {"Ta": "6 Rh (2 at 2.70, 2 at 2.72 and 2 at 2.76 Å) and 6 Pd at 2.78 Å [cuboctahedron]", "Rh1": "4 Ta at 2.70 Å, 4 Pd at 2.75 Å and 4 Rh at 2.78 Å [cuboctahedron]", "Rh2": "8 Pd (4 at 2.76 and 4 at 2.78 Å) and 4 Ta at 2.76 Å [cuboctahedron]", "Rh3": "4 Ta at 2.72 Å, 4 Pd at 2.73 Å and 4 Rh at 2.78 Å [cuboctahedron]", "Pd1": "4 Pd at 2.74 Å, 4 Ta at 2.78 Å and 4 Rh at 2.78 Å [cuboctahedron]", "Pd2": "6 Rh (2 at 2.73, 2 at 2.75 and 2 at 2.76 Å), 2 Pd at 2.74 Å and 4 Ta at 2.78 Å [cuboctahedron]"}, "shortest_distances_of_other_pairs_Å": {"Ta–Ta": 3.73}, "lowest_mixture_of_other_formulas": [{"formula": "TaPd3", "space_group": "I4/mmm", "share_of_atoms": 0.5, "formation_energy_eV_per_atom": -0.481, "structure_is_from": "the Materials Project"}, {"formula": "TaRh3", "space_group": "Pm-3m", "share_of_atoms": 0.5, "formation_energy_eV_per_atom": -0.649, "structure_is_from": "the Materials Project"}], "energy_above_that_mixture_meV_per_atom": 23}, "structure": {"cell": {"a": 3.907, "b": 3.968, "c": 7.635}, "sites": [["Ta", "2q", 0, 0, 0.2442], ["Rh", "1b", 0.5, 0, 0], ["Rh", "1d", 0.5, 0, 0.5], ["Rh", "1e", 0, 0.5, 0], ["Pd", "1g", 0, 0.5, 0.5], ["Pd", "2t", 0.5, 0.5, 0.249]], "relaxed_in": "r²SCAN", "before_relaxation": {"source": "a calculated one from the Alexandria database", "space_group": "Pmmm", "cell": {"a": 3.935, "b": 4.006, "c": 7.705}, "sites": [["Ta", "2q", 0, 0, 0.2444], ["Rh", "1b", 0.5, 0, 0], ["Rh", "1d", 0.5, 0, 0.5], ["Rh", "1e", 0, 0.5, 0], ["Pd", "1g", 0, 0.5, 0.5], ["Pd", "2t", 0.5, 0.5, 0.2492]]}}, "notes_on_the_results": {"notes": ["No lower state came from starting with parallel spins."]}, "run_times": {"relaxation_and_ground_state": ["The learned potential PET-MAD, first guess at the structure, which DFT may not use (8 atoms): 17 s on 4 vCPUs (AMD EPYC).", "r²SCAN single point, 5 runs (8 atoms): from 10 s (294 k-points, light settings) to 21 s (800 k-points) on 4 vCPUs (AMD EPYC), summing to 74 s.", "r²SCAN relaxation (8 atoms, 320 k-points, 5 steps): 7 s on 16 vCPUs (AMD EPYC).", "r²SCAN single point with band energies (8 atoms, 392 k-points, bands at 330 k-points): 9 s on 16 vCPUs (AMD EPYC).", "r²SCAN single point with density of states (8 atoms, 160 k-points, 1,280-point k-mesh for the density of states): 17 s on 4 vCPUs (AMD EPYC).", "r²SCAN+SOC single point with density of states (8 atoms, 160 k-points, 1,280-point k-mesh for the density of states): 26 s on 16 vCPUs (AMD EPYC).", "Together these used 18 vCPU-minutes."]}}